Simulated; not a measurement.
{"property": "capture of carriers at a defect's level", "host": "monoclinic HfO₂", "formula": "HfO2", "space_group": "P2_1/c", "defect": "Ca on a site of Hf next to F on a site of O", "symbol": "Ca_Hf–F_O", "level": "(+1/0)", "lies_on": "site 2 of O's 2 kinds (3 Hf at a mean 2.08 Å in the crystal)", "method": "Every value is calculated by DFT, and not measured, in our plane-wave PAW DFT code. Each is under its method's name: the screened hybrid HSE06; DD-r²SCAN, which is r²SCAN with a share of 1/ε∞ = 0.22 of unscreened exact exchange; the middle-range hybrid HISS; or plain r²SCAN, whose gap is too narrow. The cell has 144 sites, on r²SCAN's lattice, with one mean-value k-point and smooth cutoffs centred on 510 eV (HSE06 and HISS) and 570 eV (DD-r²SCAN and r²SCAN). Each charge's start came from a search of many sites, shapes and spins in r²SCAN and HSE06, on an earlier build. HSE06 relaxed those starts. To find two states that a downhill path joins, one charge's structure is then given the other charge and relaxed. Each method relaxed both states at those spins, and followed each along the line through the minima, with closed shells kept unpolarised. Lower electronic states were searched for at both minima's structures, and not at the other points. The points take a looser SCF tolerance than the default, which moved a test's energy by under 0.2 meV. Where the carrier leaves its orbital on the defect, the difference of the two curves is extended as a straight line. Levels have Kumagai and Oba's correction (Phys. Rev. B 89, 195205), and count from that method's own band edges. The ions beyond the cell are added, as a second vibration that a point charge displaces, to the relaxation energies, Huang–Rhys factors, light, barriers and cross-sections. Cross-sections follow Alkauskas, Yan and Van de Walle (Phys. Rev. B 90, 075202), on each method's anharmonic curves. All take HSE06's electron–phonon coupling with the bands within 26 meV of the edge, uncorrected for the cell's charge, and a point charge's Sommerfeld factor at HSE06's harmonic mean mass. That analysis is by our own code. There is no spin–orbit coupling, dispersion term, vibrational entropy or narrowing of the gap by vibrations.", "lab_check": {"result": "This kind missed most of the marks that were set before it was compared with measurements. Only its levels passed. The figures are HSE06's, mostly for Si, Ge and GaN, and no gate oxide or silicon nitride was checked.", "levels": "Passed in HSE06 and DD-r²SCAN, and missed in the other two. 55 of 57 were found, and missed by 0.13 eV on average (10% of the gap), and by up to 0.67. DD-r²SCAN's missed by 0.13, HISS's by 0.18 and r²SCAN's by 0.28. Differences within a host missed by 0.14 eV, which is 90% of their mean size, though those over 0.2 eV had the right sign in 93% of pairs. The only three in oxides (Ga₂O₃ and ZnO) were all about 0.4 eV too shallow (34 to 71% of their depth). HSE06's gaps of GaN and AlN are 8% too narrow, and the other hybrids' 5 to 16% too wide. Oxides' gaps may be further off.", "relaxation_energies": "Missed. 20 were too large by 0.17 eV on average (53% of the measured mean), as an offset and not a factor, and the other hybrids' were larger still. In GaN about 0.07 eV of that comes from how the measured ones are defined. Changes within a host were good to 28%, and those over 0.1 eV had the right sign in 96% of pairs. Ten phonon energies were 37% too low, largely as they leave out the ions beyond the cell.", "light": "Missed. All 16 energies were too low, by 0.45 eV on average (17%; DD-r²SCAN's missed by 12% and HISS's by 11%) and by up to 1.3 in ZnO, though changes over 0.2 eV within a host all had the right sign. Ten widths in GaN were within 11% on average, but their order was unreliable.", "cross_sections": "Missed badly. 30 of 44 got a value. The 16 that release under three times their relaxation energy were off by a median factor of 10, and by up to 10⁵. The other 14 were off by a median factor of about 6,000, and by up to 10¹⁰ or more, nearly all too low, as were all 7 at attractive centres.", "barriers": "Missed. The cross-sections' own had a value for only 11, which missed by 0.02 eV on average, or as much as their size. Of the 16 classical barriers on the curves, 8 were under 0.1 eV, and the rest were 0.12 to 2.3 eV. So a high barrier or a small cross-section here doesn't show that the real capture is slow."}, "known_error": "A random sample, of 69 levels of 25 defects, was repeated in HSE06 in a cell about twice as large, at one k-point. In gaps over 2 eV the levels moved by 0.3% of the gap on average, the relaxation energies by 1.5% of their mean and the barriers by 5% of theirs. In narrower gaps those were 1.3%, 7% and 27%, the last mostly in a few cases. Cross-sections typically moved under twofold, but at worst by over 10⁵ (in Ge). By the later, fuller set of those repeats, about one in nine distances between the minima, and one in seven Huang–Rhys factors, moved by 10% or more. Searching 26 crossings in all coordinates changed their barriers by about 20% of their mean, and lowered 5 by over 0.1 eV. In a small cell, VASP's HSE06 repeated 172 sums of the two relaxation energies to 0.3% of their mean in the wider gaps, and to 0.5% in the narrower. In one more it ended in another electronic state, and was 55% higher. A barrier that rests on an extended curve is rough. Searching 61 defects again, with three times the random moves, found a lower state at 7 of their 183 stable charges (4%).", "definitions": "Q is the mass-weighted distance along the straight line from the higher charge's minimum (x = 0) to the lower's (x = 1). A charge's relaxation energy is its energy at the other's structure above its own minimum. Its phonon energy is from the cell's curvature along Q about that minimum, and its Huang–Rhys factor counts the phonons in its relaxation. A barrier on the curves is the least classical energy at which the two states meet, with the carrier at its band's edge. Tunnelling or a crossing off the line can make a real activation energy far lower, and a repulsive centre's field adds to it. Marcus's is (released − λ)²/4λ, for the mean relaxation energy λ, where the two are within twofold. A capture is inverted if it releases more than the final charge's relaxation energy. Light's energies are vertical ones, between the level and that band's edge. They're given where they lie in the gap and both charges keep the carrier on the defect, and don't show that it glows. A width is at half height, for a Gaussian. It takes one vibration along the line for all those in the cell, and so is narrower than they would give wherever soft and stiff ones both take part. A cross-section is for direct capture by many phonons alone, into one final structure, and is the coefficient over √(3kT/m), with the density-of-states mass. It leaves out capture through excited or hydrogen-like states, other vibrations, Auger capture and light, so a real one can be far larger. The carrier is taken to be in its band, though many oxides trap holes by themselves. A host's atom between the sites, with an empty site beside it, has sometimes just swung aside by about 1 Å, with its bonds whole. A small v is a vacancy.", "notes_with_values_in_HSE06_unless_they_name_another_method": ["In this host HSE06 traps a hole with no defect, about 0.11 eV from its band's edge. So a defect binds one only by as much as its level is deeper than that.", "Some of these results are doubtful; see the notes after them."], "band_gap_eV": {"HSE06": 5.72, "DD-r²SCAN": 6.58, "HISS": 6.58, "r²SCAN": 4.59}, "level_above_valence_band_eV": {"HSE06": 1.31, "DD-r²SCAN": 1.48, "HISS": 1.77}, "distance_between_the_minima_u½Å": {"HSE06": 7.19, "DD-r²SCAN": 7.21, "HISS": 6.84}, "longest_move_of_an_atom_Å": {"HSE06": 1.29, "DD-r²SCAN": 1.29, "HISS": 1.18}, "part_of_each_relaxation_energy_from_ions_beyond_the_cell_eV": 0.28, "states": [{"charge": 1, "net_spin_μB": 0, "structure_in_HSE06": "One O lies between the sites, with 1 O at 1.45 Å, 2 Hf at 2.21 to 2.69 Å and 1 Ca at 2.25 Å. One Ca lies on a 7-fold site of Hf, with 6 O at 2.18 to 2.31 Å and 1 F at 2.22 Å. One F lies on a 3-fold site of O, with 2 Hf at 2.13 to 2.21 Å, 1 Ca at 2.22 Å and 3 O at 2.42 to 2.69 Å. A 3-fold site of O is empty, 1.19 Å from the O, 2.19 Å from the Ca and 2.81 Å from the F.", "relaxation_energy_eV": {"HSE06": 2.48, "DD-r²SCAN": 2.64, "HISS": 3.43}, "phonon_energy_meV": {"HSE06": 65, "DD-r²SCAN": 64, "HISS": 79}, "Huang_Rhys_factor": {"HSE06": 37.0, "DD-r²SCAN": 40.0, "HISS": 43.0}}, {"charge": 0, "net_spin_μB": 1, "structure_in_HSE06": "One Ca lies on a 7-fold site of Hf, with 1 F at 2.20 Å and 6 O at 2.23 to 2.35 Å. One F lies on a 3-fold site of O, with 2 Hf at 2.11 to 2.21 Å, 1 Ca at 2.20 Å and 3 O at 2.41 to 2.71 Å. Those two atoms are 2.20 Å apart.", "relaxation_energy_eV": {"HSE06": 4.2, "DD-r²SCAN": 4.52, "HISS": 4.66}, "phonon_energy_meV": {"HSE06": 33, "DD-r²SCAN": 35, "HISS": 36}, "Huang_Rhys_factor": {"HSE06": 120.0, "DD-r²SCAN": 130.0, "HISS": 130.0}}], "electron_capture": {"reaction": "Ca_Hf–F_O(+1) + e⁻ → Ca_Hf–F_O(0)", "centre": "attractive", "energy_released_eV": {"HSE06": 4.41, "DD-r²SCAN": 5.1, "HISS": 4.81}, "barrier_rests_on_an_extended_curve_in": "HSE06 and HISS", "barrier_on_the_curves_eV": {"HSE06": 0.0, "HISS": 0.0}, "Marcus's_barrier_eV": {"HSE06": 0.09, "DD-r²SCAN": 0.16, "HISS": 0.04}, "emitted_light_eV": {"HSE06": 0.21, "DD-r²SCAN": 0.58, "HISS": 0.15}, "no_cross_section": "No usable electron–phonon coupling was obtained."}, "hole_capture": {"reaction": "Ca_Hf–F_O(0) + h⁺ → Ca_Hf–F_O(+1)", "centre": "neutral", "energy_released_eV": {"HSE06": 1.31, "DD-r²SCAN": 1.48, "HISS": 1.77}, "Marcus's_barrier_eV": {"HSE06": 0.31, "DD-r²SCAN": 0.31, "HISS": 0.32}, "absorbed_light_that_frees_the_carrier_eV": {"HSE06": 5.51, "DD-r²SCAN": 6.0, "HISS": 6.43}, "doubts_on_the_cross_section": "The coupling was taken at a minimum beyond the stretch over which the curves follow one orbital, so it may be another orbital's.", "direct_multiphonon_cross_section_at_300_K_cm²": {"HSE06": "under 1e-24", "DD-r²SCAN": "under 1e-24", "HISS": "under 1e-24"}, "in_HSE06": {"coupling_eV_per_u½Å": 0.041, "coupling_taken_at": "Ca_Hf–F_O(+1)", "Sommerfeld_factor_at_300_K": 1.0}}, "agreement_between_methods": {"the_level_lies": {"in the gap's lower half": "HSE06, DD-r²SCAN and HISS"}, "the_lower_barrier_on_the_curves_is": {"the electron's": "HSE06, DD-r²SCAN and HISS"}, "the_electron's_capture_is": {"inverted": "HSE06, DD-r²SCAN and HISS"}, "the_hole's_capture_is": {"not inverted": "HSE06, DD-r²SCAN and HISS"}, "range_of_λ_among_the_hybrids_as_percent_of_its_mean": 19}, "atoms_in_HSE06": {"orbital_that_takes_the_carrier": "By Löwdin's projections at x = 0.5 and one k-point, which can make like atoms differ, it has 42% on O1 (mostly p) and 32% on O2 (mostly p), and 4% on the half of the atoms that is furthest from the defect.", "bonds_and_near_distances_that_change_most_Å_from_+1_to_0": ["O2–O1 1.449 → 2.886", "Hf5–O1 2.693 → 3.872", "Hf4–O1 3.340 → 2.196", "Hf5–O2 2.188 → 2.007", "Hf3–O2 2.171 → 2.000", "Hf6–O7 2.161 → 2.028"], "columns": "atom | place at x = 0, in Å from the defect's middle | move to x = 1, in Å | moments at x = 0 and 1, in μB | Bader charges likewise", "nearest_atoms": ["Ca1 | -1.13 -0.63 -0.03 | -0.01 0.04 0.06 | 0.00 0.01 | 1.59 1.60", "F1 | 0.87 -1.55 0.24 | -0.06 -0.05 0.03 | 0.00 0.00 | -0.82 -0.81", "O1 | 0.10 1.19 0.48 | 0.19 -0.21 -1.26 | 0.00 0.78 | -0.74 -0.83", "O2 | 0.01 0.40 1.69 | -0.20 -0.19 0.27 | 0.00 0.02 | -0.77 -1.34", "Hf1 | 1.97 -3.22 -0.49 | -0.01 0.02 0.02 | 0.00 0.00 | 2.79 2.79", "Hf2 | 1.95 2.11 -0.30 | 0.06 0.04 -0.13 | 0.00 0.01 | 2.77 2.75", "O3 | -1.76 -2.10 -1.51 | 0.01 0.01 0.02 | 0.00 0.00 | -1.40 -1.40", "Hf3 | 1.61 -0.96 2.24 | -0.15 0.08 0.01 | 0.00 0.00 | 2.77 2.77", "O4 | -2.20 -2.15 1.26 | -0.01 -0.02 0.00 | 0.00 0.00 | -1.40 -1.40", "O5 | -2.07 0.61 -1.69 | -0.11 0.00 -0.01 | 0.00 0.00 | -1.41 -1.40", "Hf4 | -0.67 1.71 -2.73 | 0.05 -0.02 0.08 | 0.00 0.00 | 2.74 2.77", "O6 | -2.65 0.68 1.11 | -0.05 0.00 -0.01 | 0.00 0.00 | -1.41 -1.41", "O7 | 1.08 2.60 -2.15 | 0.08 0.16 -0.15 | 0.00 0.01 | -1.38 -1.36", "O8 | 3.02 -2.10 1.21 | -0.04 0.03 -0.01 | 0.00 0.00 | -1.40 -1.41", "O9 | 0.79 3.70 0.26 | -0.09 -0.20 0.05 | 0.00 0.04 | -1.35 -1.34", "Hf5 | -1.48 1.71 2.60 | 0.04 -0.09 0.03 | 0.00 0.00 | 2.78 2.76", "O10 | 0.55 0.14 -3.23 | 0.04 0.01 -0.02 | 0.00 0.07 | -1.38 -1.33", "Hf6 | 2.30 4.18 -2.97 | 0.03 0.07 -0.06 | 0.00 0.00 | 2.78 2.77"]}, "curves_in_HSE06": {"columns": "x | Q in u½Å | the cell's energy in eV above its own minimum, of Ca_Hf–F_O(+1) | of Ca_Hf–F_O(0). Brackets mark a point that the curve leaves out, as one charge's electrons are changing their state there or before it, and a dash one that wasn't obtained.", "points": ["-0.26 | -1.87 | 2.636 | –", "-0.20 | -1.45 | 1.435 | –", "-0.14 | -1.02 | 0.630 | (4.992)", "-0.09 | -0.64 | 0.225 | (4.525)", "0.00 | 0.00 | 0.000 | (3.916)", "0.10 | 0.72 | 0.197 | 2.990", "0.20 | 1.44 | 0.643 | 2.073", "0.30 | 2.16 | 1.172 | 1.424", "0.40 | 2.88 | 1.669 | 1.009", "0.50 | 3.59 | 2.055 | 0.747", "0.60 | 4.31 | 2.270 | 0.573", "0.70 | 5.03 | (2.330) | 0.430", "0.80 | 5.75 | (2.301) | 0.235", "0.90 | 6.47 | (2.236) | 0.064", "1.00 | 7.19 | (2.192) | 0.000", "1.15 | 8.27 | (2.328) | 0.173", "1.27 | 9.16 | (2.735) | 0.630", "1.40 | 10.04 | (3.492) | 1.429", "1.52 | 10.90 | (4.646) | 2.638"]}, "host_crystal": {"primitive_cell_Å": ["5.1136 0.0000 -0.0068", "0.0000 5.1816 0.0000", "-0.8647 0.0000 5.2237"], "supercell_matrix": [[-1, 2, -1], [1, 2, 1], [2, -1, -1]], "nearest_image_Å": 12.4, "means_over_directions_in_r²SCAN": {"optical_permittivity": 4.55, "static_permittivity": 17.6, "mean_longitudinal_optical_phonon_meV": 83}, "masses_of_one_band_and_valley_in_HSE06": {"electron": {"density_of_states": 1.6, "harmonic_mean": 1.3}, "hole": {"density_of_states": 3.1, "harmonic_mean": 2.7}}}, "notes_on_the_results": {"notes_with_values_in_HSE06_unless_they_name_another_method": ["At the other charge's structure Ca_Hf–F_O(+1) has a lower electronic state than the one whose values are given: by 0.83 eV in HSE06 (net spin 0 μB), 1.08 eV in DD-r²SCAN (net spin 0 μB) and 1.33 eV in HISS (net spin 0 μB).", "This Ca_Hf–F_O(0) lies 0.10 eV above the lowest that was found at that charge, and so is metastable. The level between the two charges' lowest states is at 1.21 eV from the valence band's edge.", "Ca_Hf–F_O(0) is never the lowest charge (a negative U), by at least 0.25 eV: +1 and -1 are equal at 0.96 eV from the valence band's edge.", "In HSE06 the relaxation energy of Ca_Hf–F_O(+1) is from a calculated point that the curves leave out, where the carrier has partly spread. The extended curve passes above it, at 3.06 eV, since the spreading lowers that point and the extension can overshoot.", "In HSE06 and HISS the carrier changes its orbital on the defect between the minima. The curves keep to one orbital, so barriers beyond that change are less sure.", "In HSE06 and DD-r²SCAN a curve has a hump between the minima, so the straight line is a poor path, and its barriers, phonon energies and cross-sections may be far off.", "In DD-r²SCAN the carrier moves to other atoms on the way to the conduction band, and the curves follow it. Its first orbital might give a lower barrier.", "In DD-r²SCAN the relaxation energy of Ca_Hf–F_O(+1) is from a calculated point that the curves leave out, where the carrier has partly spread. The extended curve passes above it, at 3.37 eV, since the spreading lowers that point and the extension can overshoot.", "In HISS the relaxation energy of Ca_Hf–F_O(+1) is from a calculated point that the curves leave out, where the carrier has partly spread. The extended curve passes above it, at 3.87 eV, since the spreading lowers that point and the extension can overshoot.", "In HISS an atom moves by over 0.6 Å, so one straight vibration describes the change only roughly.", "In r²SCAN a carrier spread over the cell on relaxing, so there are no values."]}, "run_times": ["HSE06 relaxation and search for lower electronic states in our DFT code, 4 runs (144 atoms): 33 to 70 s each on one H100.", "HSE06 in our DFT code: both charges' relaxations, the points of both curves, and the searches for lower electronic states (144 atoms): 449 s on one H100.", "HSE06 relaxation of the perfect supercell, and band edges in the primitive cell, in our DFT code (144 atoms): 19 s on one H200.", "HSE06 electron–phonon couplings with the band edges in our DFT code (144 atoms): 70 s on one H100.", "DD-r²SCAN in our DFT code: both charges' relaxations, the points of both curves, and the searches for lower electronic states (144 atoms): 582 s on one H100.", "DD-r²SCAN relaxation of the perfect supercell, and band edges in the primitive cell, in our DFT code (144 atoms): 26 s on one H200.", "HISS in our DFT code: both charges' relaxations, the points of both curves, and the searches for lower electronic states (144 atoms): 561 s on one H100.", "HISS relaxation of the perfect supercell, and band edges in the primitive cell, in our DFT code (144 atoms): 49 s on one H200.", "r²SCAN in our DFT code: both charges' relaxations, the points of both curves, and the searches for lower electronic states (144 atoms): 2,480 s on 32 vCPUs (Intel Xeon 6975P-C).", "r²SCAN relaxation of the perfect supercell, and band edges in the primitive cell, in our DFT code (144 atoms): 21 s on 32 vCPUs (AMD EPYC)."]}